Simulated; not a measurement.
{"property": "binding energies and charge levels of a defect pair", "host": "In₀.₅Ga₀.₅As, with In and Ga in alternate (001) planes (the real alloy is mostly random)", "formula": "InGaAs2", "space_group": "P-4m2", "defect": "Si on a site of In next to a vacancy of In", "symbol": "Si_In–v_In", "method": "The defects' values and the gaps are calculated by DFT, and not measured. The main ones are the hybrid HSE06's, with r²SCAN's beside them where those were obtained. The program is the DFT code (and for some runs version 0.2.0), a plane-wave PAW code, at 420 eV, with one mean-value k-point in each supercell. In every functional the cell is held at r²SCAN's lattice, and the host's sites and the distances between them are r²SCAN's. At each charge r²SCAN relaxed many starts in the small cell (sites, bonds made or broken, spins and random moves), and the best of those in the main cell. HSE06 then relaxed the best few at the charges that might be stable, with further starts where a carrier might settle on one atom. In the main cell the lowest states' energies add r²SCAN's change from that k-point to a 2×2×2 mesh. Charged cells have Kumagai and Oba's correction (Phys. Rev. B 89, 195205), by our own code, with the static permittivity. Band edges are the perfect crystal's in the same functional, a hybrid's from a coarse mesh plus r²SCAN's change to a fine one, and they aren't shifted to the measured gap. As a check of the size, r²SCAN's lowest structures were relaxed again in the large cell. There is no spin–orbit coupling, dispersion term or vibrational energy. Each run's spin is collinear and fixed. Open shells with no net spin were tried only on dangling bonds in a covalent crystal, or where some moments had turned over by themselves. Holes on separate anions were mostly tried only with parallel spins, so their net spin is undecided.", "known_error": "Against 60 measured levels of pairs, most of them in Si and none a deep one in an oxide, this method's HSE06 missed by 0.09 eV on average and by at most 0.42, so close levels or spins may be in the wrong order, and 14 of the 60 came out metastable or at or beyond a band's edge. Against 18 measured binding energies HSE06 missed by 0.21 eV on average and by at most 0.74, nearly always binding too strongly. Other functionals' values weren't checked against measurements. Levels in wide-gap oxides and nitrides are probably less sure, since they move with the share of exact exchange. The large cell moved about 95% of r²SCAN's levels and bindings by 0.09 eV or less, though it tends to move a layered host's further. Searching 61 defects again, with three times the random moves, found a lower state in HSE06 for 5 of them, by 0.2 to 0.5 eV, and at 7 of 183 stable charges.", "definitions": "The two parts are nearest neighbours of their kinds of site, and an interstitial lies beside its partner or on an atom beside it. A binding energy is the separate parts' energy less the pair's, so it's positive where they attract. At a fixed charge the parts share it in the cheapest way that their counted states allow, which may leave a hole (h⁺) or an electron (e⁻) to the crystal. At a given Fermi level each has its own stable charge, and electrons come and go at that level. A neutral defect is the lowest of its neutral state and its charged ones with their carriers given to the crystal, at the band's edge or self-trapped. Each charge has the lowest sites, shape and spin that were found for it, so a level may join states on unlike sites. Levels are thermodynamic. Stable charges, structures and unlabelled values are HSE06's. A level at or just beyond an edge is of a localised state, and may lie inside the real gap, above all where HSE06's is too narrow. Another functional's values are for the same charges, from its own valence band, and may lie outside its own gap. They're left out where no such state was obtained in it, or its lowest isn't counted. A state isn't counted if a carrier has over 30% of its weight spread on the far half of the atoms, so shallow, hydrogen-like levels are missing, and such a donor or acceptor shows as charged across the gap. Nor is one in which the host breaks down at an extreme charge, by joining its anions with more holes than the parts bring or by further atoms leaving their sites, though most that have a milder charge's shape do count, as do most pairs with v_O at +2. Such states weren't searched in full. A state's energy is its cell's less the perfect cell's, with its electrons exchanged at the valence band's top and no reservoir for its atoms. Its nearest atoms are in Å from its middle. An atom's moment is the spin in its share of the cell, which can be a neighbour's dangling bond's. A small v is a vacancy.", "notes_with_values_in_HSE06_unless_they_name_another_method": ["Some of these results are doubtful; see the notes after them."], "band_gap_eV": {"HSE06": 0.63, "r2SCAN": 0.29}, "binding_energies": {"at_fixed_charge": [{"reaction": "Si_In(+1) + v_In(-1) → Si_In–v_In(0)", "binding_eV": {"HSE06": 0.29, "r2SCAN": 0.26, "r2SCAN_in_the_large_cell": 0.23}}, {"reaction": "Si_In(+1) + v_In(-2) → Si_In–v_In(-1)", "binding_eV": {"HSE06": 0.59, "r2SCAN": 0.57, "r2SCAN_in_the_large_cell": 0.56}}, {"reaction": "Si_In(+1) + v_In(-2) + e⁻ → Si_In–v_In(-2)", "binding_eV": {"HSE06": 0.74}}], "by_fermi_level_in_HSE06": [{"fermi_level": "the valence band's top", "reaction": "Si_In(+1) + v_In(0) + e⁻ → Si_In–v_In(0)", "binding_eV": {"HSE06": 0.22}}, {"fermi_level": "mid-gap", "reaction": "Si_In(+1) + v_In(-1) + e⁻ → Si_In–v_In(-1)", "binding_eV": {"HSE06": 0.44}}, {"fermi_level": "the conduction band's bottom", "reaction": "Si_In(+1) + v_In(-2) + e⁻ → Si_In–v_In(-2)", "binding_eV": {"HSE06": 0.74}}], "between_neutral_defects_in_HSE06": {"binding_eV": {"HSE06": 0.85}, "with_their_carriers_in_the_crystal": ["Si_In(+1)"]}, "further_apart_in_r2SCAN": {"charge": -2, "about": "Some pairings beyond nearest neighbours, on the nearest pair's kinds of site, each relaxed once at its spin, with no search. A negative energy means that it's bound more strongly.", "pairings": [{"sites_apart_Å": 5.87, "energy_above_the_nearest_pair_eV": {"r2SCAN": 0.16}}, {"sites_apart_Å": 5.92, "energy_above_the_nearest_pair_eV": {"r2SCAN": 0.13}}]}}, "stable_charges_in_HSE06": [0, -1, -2], "charge_transition_levels": [{"transition": "(0/-1)", "above_valence_band_eV": {"HSE06": 0.16, "r2SCAN": 0.01, "r2SCAN_in_the_large_cell": 0.0}, "below_conduction_band_in_HSE06_eV": 0.46}, {"transition": "(-1/-2)", "above_valence_band_eV": {"HSE06": 0.47, "r2SCAN": 0.33, "r2SCAN_in_the_large_cell": 0.34}, "below_conduction_band_in_HSE06_eV": 0.16}], "parts_alone": {"Si_In": {"stable_charges_in_HSE06": [1], "charge_transition_levels": []}, "v_In": {"stable_charges_in_HSE06": [0, -1, -2], "charge_transition_levels": [{"transition": "(0/-1)", "above_valence_band_eV": {"HSE06": 0.07}, "below_conduction_band_in_HSE06_eV": 0.56}, {"transition": "(-1/-2)", "above_valence_band_eV": {"HSE06": 0.46, "r2SCAN": 0.32, "r2SCAN_in_the_large_cell": 0.33}, "below_conduction_band_in_HSE06_eV": 0.17}], "levels_at_or_just_beyond_an_edge_in_HSE06": [{"transition": "(-2/-3)", "above_valence_band_eV": {"HSE06": 0.65, "r2SCAN": 0.5, "r2SCAN_in_the_large_cell": 0.5}, "below_conduction_band_in_HSE06_eV": -0.02}]}}, "states": [{"method": "HSE06, with r²SCAN's change to the finer mesh in its energy", "charge": 1, "stable_for_fermi_levels_eV": null, "net_spin_μB": 1, "structure": "One Si lies on a 4-fold site of In, with 4 As at 2.38 to 2.42 Å. One As lies between the sites, with 1 As at 2.59 Å, 1 Ga at 2.65 Å and 1 In at 2.71 Å. A 4-fold site of In is empty, 4.15 Å from the Si and 1.46 Å from the As. A 4-fold site of As is empty, 6.40 Å from the Si and 1.33 Å from the As. The two empty sites are 2.62 Å apart. Those two atoms are 5.43 Å apart. Its largest moments, in μB, are 0.48 on As.", "energy_eV": {"HSE06": 10571.283}, "of_which_Kumagai_Oba_correction_eV": -0.029}, {"method": "HSE06, with r²SCAN's change to the finer mesh in its energy", "charge": 0, "stable_for_fermi_levels_eV": [0.0, 0.16], "net_spin_μB": 2, "structure": "One Si lies on a 4-fold site of In, with 4 As at 2.39 to 2.42 Å. A 4-fold site of In is empty, 4.09 Å from the Si. Its largest moments, in μB, are 0.63 on As, 0.30 on As and 0.30 on As.", "energy_eV": {"HSE06": 10571.016}, "of_which_Kumagai_Oba_correction_eV": 0, "nearest_atoms": ["Si 0.00 2.04 0.03", "As -1.71 -2.10 -1.49", "As 1.71 -2.10 -1.49", "As 0.00 -0.03 1.22", "As -1.89 2.09 -1.48", "As 0.00 4.03 1.43", "As 1.89 2.09 -1.48", "As 0.00 -4.09 1.55"], "next_state_found": {"method": "HSE06, with r²SCAN's change to the finer mesh in its energy", "higher_by_eV": {"HSE06": 0.04}, "net_spin_μB": 0, "structure": "One Si lies on a 4-fold site of In, with 4 As at 2.39 to 2.42 Å. A 4-fold site of In is empty, 4.11 Å from the Si."}}, {"method": "HSE06, with r²SCAN's change to the finer mesh in its energy", "charge": -1, "stable_for_fermi_levels_eV": [0.16, 0.47], "net_spin_μB": 1, "structure": "One Si lies on a 4-fold site of In, with 4 As at 2.39 to 2.43 Å. A 4-fold site of In is empty, 4.09 Å from the Si. Its largest moments, in μB, are 0.28 on As and 0.28 on As.", "energy_eV": {"HSE06": 10571.179}, "of_which_Kumagai_Oba_correction_eV": 0.177, "nearest_atoms": ["Si 0.00 2.05 0.03", "As 0.00 -3.77 1.39", "As 1.70 -2.07 -1.51", "As -1.70 -2.07 -1.51", "As 0.00 -0.04 1.21", "As 0.00 4.03 1.42", "As -1.89 2.09 -1.48", "As 1.89 2.09 -1.48"], "next_state_found": {"method": "HSE06, with r²SCAN's change to the finer mesh in its energy", "higher_by_eV": {"HSE06": 0.11}, "net_spin_μB": 1, "structure": "One Si lies on a 4-fold site of In, with 4 As at 2.39 to 2.43 Å. A 4-fold site of In is empty, 4.08 Å from the Si. Its largest moments, in μB, are 0.64 on As."}}, {"method": "HSE06, with r²SCAN's change to the finer mesh in its energy", "charge": -2, "stable_for_fermi_levels_eV": [0.47, 0.63], "net_spin_μB": 0, "structure": "One Si lies on a 4-fold site of In, with 4 As at 2.39 to 2.43 Å. A 4-fold site of In is empty, 4.10 Å from the Si.", "energy_eV": {"HSE06": 10571.65}, "of_which_Kumagai_Oba_correction_eV": 0.5, "nearest_atoms": ["Si 2.05 0.00 -0.03", "As -2.08 1.71 1.40", "As -2.09 -1.71 1.42", "As -3.77 0.01 -1.37", "As -0.03 0.01 -1.21", "As 4.03 0.00 -1.43", "As 2.07 1.90 1.48", "As 2.07 -1.89 1.48"]}], "search": {"charges_tried": [-4, -3, -2, -1, 0, 1, 2], "r2SCAN_relaxations_in_the_small_cell": 345, "r2SCAN_relaxations_in_the_main_cell": 74, "HSE06_relaxations": 10}, "host_crystal": {"lattice": "relaxed in r²SCAN", "primitive_cell_Å": ["4.1527 0.0000 0.0000", "0.0000 4.1527 0.0000", "0.0000 0.0000 5.9236"], "atoms_Å": ["In 0.0000 0.0000 0.0000", "Ga 2.0764 2.0764 2.9618", "As 0.0000 2.0764 1.5987", "As 2.0764 0.0000 4.3249"], "static_permittivity_in_r2SCAN_xx_yy_zz": [13.7, 13.7, 13.3], "supercells": {"small": {"atoms": 64, "nearest_image_Å": 11.7}, "main": {"atoms": 216, "nearest_image_Å": 17.6, "matrix": [[3, -3, 0], [3, 3, 0], [0, 0, 3]], "k_point": [0.23, -0.23, -0.25]}, "large": {"atoms": 408, "nearest_image_Å": 24.2}}}, "notes_on_the_results": {"notes_with_values_in_HSE06_unless_they_name_another_method": ["Si_In–v_In(0) has another spin within 0.1 eV, so its spin is undecided.", "Si_In–v_In(+2) has a state in which atoms of the host have joined or left their sites to take the further holes, which isn't counted. It would lie under the less positive charges for a Fermi level below 0.08 eV.", "In r²SCAN, at some Fermi levels, the atoms of v_In are lower as another defect of charge +1, which isn't counted. There: One As lies on a 4-fold site of In, with 3 As at 2.48 to 2.54 Å. A 4-fold site of As is empty, 2.52 Å from the As. Of the host's other atoms, these have drawn together: In–Ga from 4.17 to 3.00 Å."]}, "run_times": ["search of many r²SCAN relaxations, four at a time, in the small cell, 12 runs (63 to 64 atoms): 1,527 to 3,348 s each on 16 vCPUs (AMD EPYC).", "r²SCAN relaxation, in the main cell, 77 runs: 7 to 32 s each on one H100.", "HSE06 band edges, in the primitive cell (4 atoms): 13 s on 32 vCPUs (AMD EPYC).", "r²SCAN band edges, in the primitive cell, 2 runs (4 atoms): 5 to 14 s each on 32 vCPUs (AMD EPYC).", "HSE06 relaxation, in the main cell, 11 runs: 20 to 56 s each on one H100.", "r²SCAN single point, in the main cell on 2×2×2 k-points, 17 runs: 12 to 22 s each on one H100.", "r²SCAN single point, in the main cell, 6 runs: 5 to 9 s each on one H100.", "r²SCAN relaxation, in the large cell, 4 runs: 15 to 38 s each on one H100."]}